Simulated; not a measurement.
{"formula": "YMoFe11", "space_group": "Imm2", "property": "relaxed structure and formation energy", "method": {"name": "r²SCAN", "program": "dft", "known_error": "On magnetic metals in our tests, it missed measured formation enthalpies by 0.08 eV per atom and volumes by 2% on average. Its competing phases and elements may have used any of our builds. Put on one zero, their energies agreed within 0.13 meV per atom in nine of ten, but about one magnetic run in fifty ended in another state."}, "notes": ["A learned potential took the relaxation's first steps, and DFT finished it. No distortion of lower symmetry was looked for, except any that an order of spins or orbitals brings, so the crystal may be unstable against one.", "The hull is built from a list of measured and predicted phases of these elements, in the same method. Most of those were relaxed by a learned potential and then loosely by DFT, which in a few left the potential's cell as it was.", "In our tests the cohesive energies of 22 transition metals missed by 0.4 eV per atom on average, and a compound carries its elements' errors in proportion.", "The states at the Fermi level are averaged over about 0.1 eV.", "A label such as Fe1 counts that element's sites, in the structure's order.", "The formation energy is relative to hcp Y (ferromagnetic in r²SCAN, unlike the real metal; the moments lower that metal by about 40 meV per Y atom), bcc Mo and ferromagnetic bcc Fe.", "Our list of phases has no other structure of this formula, so none was compared.", "The relaxed crystal is itself among the listed phases, one from the Materials Project.", "r²SCAN puts the magnetic metals Cr, Fe and Co too low in energy beside many of their compounds, so one that has been made can seem unstable, most of all where that element is among its competing phases. In our tests, the formation energies of CoSb, Co₂P, Zr₂Co, HfCo₂, FeGe, FeSi and Cr₃Si lay about 0.1 to 0.2 eV per atom above measured ones, but those of Pt's alloys with Cr or Fe (CrPt₃, FePt, FePt₃ and Fe₃Pt) lay about as far below.", "r²SCAN can give a metal moments that are too large, or that the real one lacks, and can choose the wrong order."], "structure": {"cell": {"a": 4.806, "b": 8.468, "c": 8.549}, "sites": [["Y", "2a", 0, 0, 0], ["Mo", "2a", 0, 0, 0.3712], ["Fe", "2a", 0, 0, 0.6486], ["Fe", "2b", 0, 0.5, 0.2748], ["Fe", "2b", 0, 0.5, 0.7366], ["Fe", "4d", 0, 0.2889, 0.5094], ["Fe", "4d", 0, 0.3559, 0.0093], ["Fe", "8e", 0.2485, 0.2485, 0.7562]], "relaxed_in": "r²SCAN", "before_relaxation": {"source": "a calculated one from the Materials Project", "space_group": "Imm2", "cell": {"a": 4.694, "b": 8.473, "c": 8.522}, "sites": [["Y", "2a", 0, 0, 0], ["Mo", "2a", 0, 0, 0.3729], ["Fe", "2a", 0, 0, 0.6476], ["Fe", "2b", 0, 0.5, 0.2773], ["Fe", "2b", 0, 0.5, 0.7333], ["Fe", "4d", 0, 0.2773, 0.508], ["Fe", "4d", 0, 0.3587, 0.0071], ["Fe", "8e", 0.2496, 0.2489, 0.7553]]}}, "values": {"formation_energy_eV_per_atom": 0.049, "energy_above_hull_meV_per_atom": 55, "cohesive_energy_eV_per_atom": 4.65, "band_gap_eV": 0.0, "states_at_fermi_level_per_eV_per_atom": 0.65, "unenhanced_sommerfeld_coefficient_mJ_per_K2_per_mol_of_atoms": 1.52, "density_g_per_cm3": 7.63, "volume_Å3_per_atom": 13.38, "magnetic_order": "ferrimagnetic", "kind_of_order_is_decided_in_this_method": true, "net_moment_μB_per_formula_unit": 26.02, "dimensions_of_bonding": 3, "is_polar": true, "nearest_neighbours_Å": {"Mo–Fe": 2.37, "Fe–Fe": 2.39, "Y–Fe": 3.0}, "neighbours": {"Y": "19 Fe at 3.00 to 3.28 Å and 1 Mo at 3.17 Å", "Mo": "13 Fe at 2.37 to 2.94 Å and 1 Y at 3.17 Å", "Fe1": "1 Mo at 2.37 Å, 12 Fe at 2.59 to 2.95 Å and 1 Y at 3.00 Å", "Fe2": "10 Fe at 2.43 to 2.69 Å and 2 Y at 3.08 Å [distorted icosahedron]", "Fe3": "8 Fe (4 at 2.45, 2 at 2.63 and 2 at 2.64 Å), 2 Mo at 2.66 Å and 2 Y at 3.14 Å [distorted icosahedron]", "Fe4": "9 Fe at 2.45 to 2.72 Å, 1 Mo at 2.72 Å and 2 Y at 3.00 Å [distorted icosahedron]", "Fe5": "11 Fe at 2.44 to 2.95 Å, 2 Mo at 2.94 Å and 1 Y at 3.02 Å", "Fe6": "9 Fe at 2.39 to 2.63 Å, 1 Mo at 2.64 Å and 2 Y at 3.19 and 3.28 Å [icosahedron]"}, "lowest_mixture_of_other_formulas": [{"formula": "Fe", "share_of_atoms": 0.551}, {"formula": "Y6Fe23", "space_group": "Fm-3m", "share_of_atoms": 0.372, "formation_energy_eV_per_atom": -0.017, "structure_is_from": "the Materials Project"}, {"formula": "Mo", "share_of_atoms": 0.077}], "energy_above_that_mixture_meV_per_atom": 55}, "measured": ["Measured on YFe11Mo (alloy, I4/mmm): saturation moment per atom 1.508 μB (5 K, high-field magnetization extrapolated to zero field)."], "run_times": {"relaxation_and_ground_state": ["r²SCAN single point, 4 runs (13 atoms, spin-polarised): from 69 s to 6.9 min (both of those: 256 k-points, light settings) on 4 vCPUs, summing to 13 min.", "r²SCAN single point, 6 runs (spin-polarised, light settings): from 1.8 min (13 atoms, 256 k-points) to 8.7 min (26 atoms, 128 k-points) on 16 vCPUs, summing to 29 min.", "r²SCAN single point (13 atoms, 256 k-points, spin-polarised, light settings): 1.7 min on one H100 GPU.", "r²SCAN relaxation, 2 runs (13 atoms, 256 k-points, spin-polarised): 59 s (7 steps) and 79 s (6 steps) on 4 vCPUs (AMD EPYC 9R45).", "r²SCAN relaxation (13 atoms, 256 k-points, spin-polarised, 7 steps): 6 s on one H100 GPU.", "r²SCAN single point, 28 runs: from 14 s (13 atoms, 256 k-points, light settings) to 6.7 min (13 atoms, 256 k-points, spin-polarised, light settings) on 4 vCPUs, summing to 44 min.", "r²SCAN single point, 12 runs (spin-polarised): from 12 s (13 atoms, 256 k-points, light settings) to 65 s (13 atoms, 540 k-points) on 16 vCPUs, summing to 6.2 min.", "r²SCAN single point (26 atoms, 128 k-points, spin-polarised, light settings): 4 s on one H100 GPU.", "r²SCAN single point, with its SCF unconverged, 2 runs (spin-polarised, light settings): 13 min (26 atoms, 128 k-points) and 13 min (13 atoms, 256 k-points) on 4 vCPUs.", "r²SCAN single point with band energies (13 atoms, 500 k-points, bands at 228 k-points, spin-polarised): 5 s on one H100 GPU.", "Together these used 15 vCPU-hours and 2.0 min of an H100."]}}